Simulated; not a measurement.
{"formula": "La4IrPt2", "space_group": "C2/m", "property": "orbital make-up of the electronic states", "method": {"name": "r²SCAN, with Löwdin's projections of the states", "program": "our DFT code", "known_error": "In our tests on 61 crystals, our DFT code and VASP agreed within 0.05 eV on a centre and 1 point on a share nine times in ten, but another choice of orbitals often changes a share by 10 to 60% of itself, and typically moves a centre by 0.1 eV, or by 0.3 for an early metal's d and 0.7 for a metal's p."}, "notes": ["Our DFT code projects the states on free atoms' orbitals, made orthogonal by Löwdin's method, and our own script averages over energy, so counts and shares are approximate.", "A shell's centre is the mean energy of the middle 80% of its filled states, over all its element's atoms, and its marks are the means around their 10% and 90% points. Its count includes its share of the bonds, so a formally empty shell has one too.", "Energies are from the Fermi level, and states are counted down to −12 eV, or −17 for La 5d. A shell may have gaps between its marks, so its centre is a mean and needn't be a level. Weight in a distant band can pull a mark far out, and the centre too.", "Densities of states are of both spins, and are converged to about 5%, except beside narrow peaks and in dips. Those at the Fermi level are averaged over about 0.1 eV, so beside a steep edge they take in its tail.", "The rest of the states lies in shells that aren't named, such as most elements' outer s, or in no orbital, as between the atoms. Most metals' empty p shells aren't projected on, so their neighbours' counts and shares take in part of that weight.", "The d shell of La is wide enough to take in part of the neighbours' states, so its weight in the filled states and at the Fermi level can be too high.", "The f shell of La is empty in the free atom, so its count is mixed in from other states, and its weight in the filled states and at the Fermi level depends much on the projection.", "These states are calculated without spin–orbit coupling, which would split Ir 5d and Pt 5d."], "structure": {"cell": {"a": 15.011, "b": 4.367, "c": 7.19, "beta": 117.2}, "sites": [["La", "4i", 0.1344, 0, 0.7989], ["La", "4i", 0.3847, 0, 0.7188], ["Ir", "2a", 0, 0, 0], ["Pt", "4i", 0.2457, 0, 0.2524]], "relaxed_in": "r²SCAN", "starting_structure": "a calculated one from the Alexandria database"}, "values": {"filled_shells": {"La 5d": {"electrons_per_atom": 2.0, "centre_eV": -2.48, "lower_mark_eV": -4.2, "upper_mark_eV": -0.3}, "La 4f": {"electrons_per_atom": 0.2, "centre_eV": -2.49, "lower_mark_eV": -3.9, "upper_mark_eV": -0.3}, "Ir 5d": {"electrons_per_atom": 8.0, "centre_eV": -2.54, "lower_mark_eV": -3.6, "upper_mark_eV": -1.9}, "Pt 5d": {"electrons_per_atom": 8.9, "centre_eV": -3.7, "lower_mark_eV": -4.2, "upper_mark_eV": -3.0}}, "states_at_the_fermi_level_per_eV_per_atom": 0.62, "mean_states_per_eV_per_atom_in_ranges_from_the_fermi_level": {"−1.5 to 0 eV": 0.46, "−0.3 to 0 eV": 0.58, "0 to 0.3 eV": 0.71, "0 to 1.5 eV": 1.18}, "shares_at_the_fermi_level_percent": {"La 5d": 61, "La 4f": 7, "Ir 5d": 3, "Pt 5d": 3, "the rest": 25}, "states_at_the_fermi_level_per_eV_per_atom_of_its_element": {"La 5d": 0.67, "La 4f": 0.075, "Ir 5d": 0.15, "Pt 5d": 0.07}}, "ground_state": {"method": "r²SCAN", "program": "our DFT code", "energy_above_hull_meV_per_atom": 56, "magnetic_order": "none"}, "notes_on_the_results": {"notes": ["Within 1.5 eV of the Fermi level the density of states, per eV and atom and averaged over about 0.1 eV, is highest (1.68) at the upper end of that range. Within 1.5 eV of the Fermi level it is lowest (0.21) at −1.45 eV."]}, "run_times": {"this_property": ["Our DFT code, r²SCAN single point with density of states (7 atoms, 486 k-points, 2,816-point k-mesh for the density of states): 58 s on 16 vCPUs (AMD EPYC)."]}}